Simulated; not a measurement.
{"formula": "Sr2YFe2GaO7", "space_group": "Cc", "property": "band gap", "method": {"name": "HSE06, without phonons or spin–orbit coupling", "program": "dft", "known_error": "In our tests on 44 magnetic insulators of 3d metals, HSE06 missed the measured gap, mostly an edge of absorption, by 0.7 eV on average, and was usually too wide."}, "notes": ["Whether the gap is direct is judged in the zone of the magnetic cell, which is twice as large as the crystal's primitive cell and folds its bands.", "The remaining notes are on the crystal's structure and ground state.", "r²SCAN+U can choose the wrong magnetic order, or give one to a crystal that really has none."], "caution": "The crystal's structure or ground state is in some doubt; see the notes after the results.", "values": {"band_gap_eV": 2.25, "gap_type": "indirect", "least_direct_gap_eV": 2.36, "sizes_of_the_largest_moments_within_atomic_spheres_μB": {"Fe": 3.29}}, "structure": {"cell": {"a": 22.639, "b": 5.846, "c": 5.566, "beta": 101.95}, "sites": [["Sr", "4a", 0, 0.2157, 0], ["Sr", "4a", 0.1926, 0.2241, 0.1622], ["Y", "4a", 0.3453, 0.2898, 0.3293], ["Fe", "4a", 0.2658, 0.2416, 0.7376], ["Fe", "4a", 0.4265, 0.224, 0.933], ["Ga", "4a", 0.0956, 0.3244, 0.5621], ["O", "4a", 0.0232, 0.189, 0.5641], ["O", "4a", 0.0959, 0.3953, 0.2305], ["O", "4a", 0.1678, 0.1876, 0.6875], ["O", "4a", 0.2788, 0.4519, 0.0165], ["O", "4a", 0.2801, 0.0577, 0.4656], ["O", "4a", 0.4086, 0.4404, 0.6599], ["O", "4a", 0.4174, 0.0665, 0.2325]], "relaxed_in": "r²SCAN+U (U = 2.5 eV on Fe)", "starting_structure": "a calculated one from the Materials Project"}, "ground_state": {"method": "r²SCAN+U", "program": "dft", "energy_above_hull_meV_per_atom": 59, "band_gap_eV": 1.7, "magnetic_order": "antiferromagnetic"}, "notes_on_the_results": {"notes": ["The remaining notes are on the crystal's structure and ground state.", "The crystal's relaxation moved far from the starting structure.", "The lowest calculated mixture of competing phases rests on the fitted energy of Fe, with which that metal's compounds are usually off by 0.1 eV for each of its atoms, and seldom by over 0.3. Alloys and other metal-rich compounds of Fe are left out in r²SCAN+U, and one of them might lower the mixture."]}, "run_times": {"this_property": ["HSE06 single point with band energies (52 atoms, 12 k-points, bands at 7 k-points, spin-polarised): 2.5 min on 32 vCPUs (AMD EPYC)."]}}